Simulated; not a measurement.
{"formula": "K4Nb2S11", "space_group": "Pca2_1", "property": "relaxed structure and ground state", "method": {"name": "HSE06", "program": "VASP 6.6.1", "in_general": "The crystal is relaxed with density functional theory in VASP, a plane-wave PAW code, using HSE06, a hybrid functional with a quarter of exact exchange at short range, with spin. DFT starts from a learned potential's guess (PET-MAD or PET-OMat) where that lies near the starting structure, and from the starting structure too where the guess goes far. A few collinear magnetic orders are tried wherever a moment survives, and the relaxation keeps the starting symmetry unless such an order lowers it. All this is at 0 K, for perfectly ordered crystals, without zero-point energy, spin–orbit coupling, a Hubbard U or long-range dispersion forces. VASP gives the energies, forces and stresses, and our own optimiser moves the atoms and the cell, with the stress corrected for the finite cutoff."}, "values": {"volume_Å3_per_atom": 27.22, "density_g_per_cm3": 2.49, "formation_energy_eV_per_atom": -1.009, "magnetic_order": "none"}, "structure": {"cell": {"a": 13.416, "b": 7.534, "c": 18.313}, "sites": [["K", "4a", 0.0387, 0.2173, 0], ["K", "4a", 0.09, 0.1862, 0.2952], ["K", "4a", 0.2147, 0.7936, 0.1481], ["K", "4a", 0.2266, 0.6692, 0.895], ["Nb", "4a", 0.0567, 0.2585, 0.741], ["Nb", "4a", 0.1173, 0.1973, 0.5577], ["S", "4a", 0.0183, 0.4642, 0.64], ["S", "4a", 0.0153, 0.0289, 0.6479], ["S", "4a", 0.0446, 0.7585, 1.0001], ["S", "4a", 0.0673, 0.3916, 0.4535], ["S", "4a", 0.0868, 0.7448, 0.302], ["S", "4a", 0.096, 0.5732, 0.7256], ["S", "4a", 0.153, 0.0174, 0.7964], ["S", "4a", 0.1735, 0.2583, 0.8473], ["S", "4a", 0.1832, 0.969, 0.4975], ["S", "4a", 0.2411, 0.397, 0.0761], ["S", "4a", 0.236, 0.2235, 0.6611]], "relaxed_in": "HSE06", "starting_structure": "a measured one from the Crystallography Open Database", "before_relaxation": {"space_group": "Pca2_1", "cell": {"a": 13.107, "b": 7.471, "c": 17.966}, "sites": [["K", "4a", 0.0452, 0.2098, 0], ["K", "4a", 0.0868, 0.179, 0.2975], ["K", "4a", 0.2196, 0.805, 0.1467], ["K", "4a", 0.2297, 0.6535, 0.8939], ["Nb", "4a", 0.0589, 0.259, 0.7413], ["Nb", "4a", 0.1165, 0.2082, 0.5527], ["S", "4a", 0.0139, 0.4718, 0.6401], ["S", "4a", 0.019, 0.0261, 0.6455], ["S", "4a", 0.0513, 0.7569, 0.9962], ["S", "4a", 0.0571, 0.4064, 0.4484], ["S", "4a", 0.084, 0.744, 0.3036], ["S", "4a", 0.0963, 0.5806, 0.7279], ["S", "4a", 0.1587, 0.0143, 0.7973], ["S", "4a", 0.179, 0.2597, 0.8488], ["S", "4a", 0.1853, 0.9848, 0.4884], ["S", "4a", 0.2408, 0.4174, 0.0695], ["S", "4a", 0.2427, 0.2385, 0.656]]}}, "measured": ["Measured at 293 K: a = 13.107 Å, b = 7.471 Å and c = 17.966 Å (European Journal of Solid State and Inorganic Chemistry 33, 527, 1996; COD 4030817). The relaxed volume is 5.2% larger. In the measured cell, the relaxed fractional coordinates put every atom within 0.19 Å of its measured place."], "notes_on_the_results": {"notes": ["Relaxed K₄Nb₂S₁₁: space group Pca2_1, 68 atoms in the primitive cell, 27.22 Å³ per atom, 2.49 g/cm³", "Neighbours: K1 has 7 S at 3.29 to 3.59 Å [2 more S at 4.01 to 4.08 Å]. K2 has 8 S at 3.30 to 3.67 Å [4 more S at 4.14 to 4.24 Å]. K3 has 9 S at 3.29 to 3.68 Å [1 more S at 4.03 Å]. K4 has 8 S at 3.08 to 3.90 Å [1 more S at 4.11 Å]. Nb1 and Nb2 have 7 S (6 at 2.23 to 2.50 and 1 at 2.83 to 2.84 Å) [distorted NbS₇ pentagonal bipyramid]. S1 and S11 have 1 S at 2.05 to 2.06 Å, 2 Nb (1 at 2.47 to 2.48 and 1 at 2.83 to 2.84 Å) and 2 K at 3.31 to 3.68 Å. S2 has 2 Nb at 2.49 Å (89° apart) and 3 K (2 at 3.36 and 1 at 3.45 Å). S3, S4, S6 and S8 have 1 S at 2.05 to 2.06 Å, 1 Nb at 2.44 to 2.50 Å (S–S–Nb 64 to 67°) and 3 K at 3.18 to 3.64 Å. S5 and S9 have 1 Nb at 2.23 Å and 3 K at 3.08 to 3.35 Å. S7 has 1 S at 2.06 Å, 1 Nb at 2.45 Å (S–S–Nb 67°) and 4 K at 3.34 to 3.67 Å. S10 has 1 S at 2.06 Å, 1 Nb at 2.45 Å (S–S–Nb 66°) and 3 K (1 at 3.29, 1 at 3.34 and 1 at 3.90 Å). The shortest Nb–Nb distance is 3.49 Å and K–Nb 3.91 Å.", "Formation energy: −1.009 eV per atom, from bcc K (space group Im-3m), bcc Nb (space group Im-3m) and orthorhombic S₈ (space group Fddd).", "Magnetism: no moments.", "r²SCAN had relaxed the crystal to 26.45 Å³ per atom.", "Band gap (HSE06): no result, since the search for the band edges couldn't be completed."]}, "run_times": {"this_calculation": ["The learned potential PET-MAD, first guess at the structure, which DFT may not use (68 atoms): 13 s on 4 vCPUs (Intel Xeon).", "VASP, r²SCAN single point, 4 runs (68 atoms): from 10 min (2 k-points) to 31 min (12 k-points) on 16 vCPUs, summing to 88 min.", "The learned potential PET-OMat, finite-difference Hessian to precondition DFT's relaxation, 2 runs (68 atoms): 17 to 20 s each on 4 vCPUs (Intel Xeon).", "VASP, r²SCAN relaxation (68 atoms, 4 k-points, 4 steps): 65 min on 16 vCPUs (Intel Xeon).", "VASP, HSE06 relaxation (68 atoms, 2 k-points, 5 steps): 4.3 h on 32 vCPUs (AMD EPYC).", "VASP, r²SCAN single point with band energies (68 atoms, 6 k-points, bands at 76 k-points): 5.3 h on 16 vCPUs (AMD EPYC).", "Together these used 263 vCPU-hours."]}}